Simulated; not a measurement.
{"step": "MoO2Br2* + Al* → MoO2Br* + AlBr*", "face": "Mo(321)", "about": "Part of a network of reactions for the thermal atomic layer deposition of Mo on itself. The slab was cut from the crystal at rev-vdW-DF2's lattice (a = 3.149 Å), and is 8.2 Å thick, with its lowest 45% of atoms held. It has narrow (110) terraces, between close-packed steps. In rev-vdW-DF2's tests of this slab with Cl, CO and an adatom, a finer k-mesh than the energies' moved an energy of adsorption by up to 0.02 eV (0.9%), a wider cell (where the site was the same) by 0.010 eV (0.5%), and more held layers by 0.007 eV (0.4%), where the percentages are of those energies' mean size.", "method": "Plane-wave PAW DFT in our DFT code. rev-vdW-DF2 made the structures and vibrations, from starts that learned potentials proposed, and r²SCAN+rVV10, optB88-vdW and RPBE are single points on those structures. optB88-vdW is close kin to rev-vdW-DF2, so their agreement shows little, and RPBE has no dispersion, so it binds large fragments too weakly. A star marks what is adsorbed. Each fragment is alone in its cell on a clean face, where a film that grows is crowded and rough. Energies are electronic, with no zero-point energy unless they say so. The slab is Mo66, with its lowest 30 atoms held, in a cell of 1.11 nm² by 25 Å, with a dipole correction. Its k-mesh is 2×2 shifted for structures and 3×3 for energies, which are extrapolated from a Gaussian smearing of 0.2 eV. Each energy had a search for lower electronic states. rev-vdW-DF2's also tested for a magnet, and the other methods have spin only where it found one. Wavenumbers are with the slab held still, so by the reduced mass the stretch of a bond to one of its atoms is too low, by up to about half where that atom is much the lighter. Reactants and products are each at their lowest found, and apart, from runs that aren't among those timed here. For a metal complex that any cycle doses, a whole silane, H2, O2, O3 and N2O, that is only among the forms in which it lands from the gas. Atoms count as bonded within 1.22 times the sum of their covalent radii plus 0.1 Å, and hollows of different stacking aren't told apart.", "search": "The learned potential PET-MAD began 18 scans and 40 guesses with the bonds half made, and refined the lowest, which it also tried at 24 other places. Another learned potential climbed from 32 copies of the lowest tops. DFT tried 1 of the lowest paths, and a lower one may exist. Moves between sites and conformers are taken to be faster than the step. One calculator jumped between all these structures, which is the likely cause of any warning on its trajectory's energy.", "known_errors": ["Against 15 barriers of small molecules on Ru, Rh, Ir and NiAl, derived from measurements (three are those of functionals that match molecular beams, one of them RPBE), the mean absolute error was 0.41 eV (46% of the mean size) in rev-vdW-DF2, 0.50 (55%) in r²SCAN+rVV10, 0.35 (39%) in optB88-vdW and 0.16 (18%) in RPBE. On average rev-vdW-DF2 put the 7 from the gas 0.56 eV (77%) too low, the 5 splittings on the surface 0.29 eV (31%) too low and the 3 recombinations 0.28 eV (22%) too high. In rev-vdW-DF2, 29 differences between them of over 0.2 eV (0.87 on average) were 58% off, and 86% had the right sign. So rev-vdW-DF2 missed our pass mark (0.2 eV and 25%, with differences under 50% off and 85% right in sign). RPBE met it. Trends between faces are barely tested. No measured case had a halogen, a precursor or a large ligand, or was on Mo or a silicide.", "In all 26 whole reactions that were checked against tabulated enthalpies (of metal halides, carbonyls and RuO₄), all four methods put the way from the gaseous precursor to the film too far uphill, by a mean 1.6 to 1.9 eV a molecule (47% to 57% of the mean size). Their spread doesn't show this error, and how it's shared among the steps is unknown.", "A random 162 steps were searched again on PET-MAD alone, about three times as hard and from another seed. In rev-vdW-DF2 its top was over 0.1 eV lower (about 14% of a typical barrier) in 24, and that much higher in 11. Only 10 of the lower ones were converged saddles that lead to the products, and those were at most 0.5 eV lower.", "As a test of the program alone, VASP made r²SCAN+rVV10 single points on the same structures for 1099 steps of smaller fragments without spin. Its barriers differed from our DFT code's by a mean 0.004 eV (0.6% of their mean size), and by at most 0.03."], "outcome": "The top is a saddle that was converged on DFT's forces, with a negative curvature along its mode. DFT relaxations from its two sides gave the structures before and after it. Those could stop at 0.05 eV/Å, so either may be a shelf and no true minimum.", "top_above_the_reactants_eV": {"rev-vdW-DF2": 0.66, "r²SCAN+rVV10": 0.63, "optB88-vdW": 0.68, "RPBE": 0.58, "range": "0.10 eV, 16% of their mean size (0.05 eV without RPBE)"}, "reaction_energy_eV": {"rev-vdW-DF2": -0.18, "r²SCAN+rVV10": -0.14, "optB88-vdW": -0.18, "RPBE": -0.23, "range": "0.09 eV, 49% of their mean size (0.04 eV without RPBE)", "signs": "agree"}, "rates": {"about": "By transition-state theory, at kT/h over the highest in free energy of the top and the two sides, with no tunnelling, diffusion or count of equivalent paths. Where two fragments meet, a constant is per site, and is to be multiplied by both coverages. The adsorbate's atoms vibrate harmonically on a rigid slab, with imaginary modes and those under 50 cm⁻¹ raised to that, which understates the entropy of what is loosely bound.", "°C": [200, 300, 400], "forward": {"rev-vdW-DF2_zero_point_change_to_the_top_eV": -0.01, "rev-vdW-DF2_prefactor_over_the_top_at_300_°C_per_s": "7.8e+12", "log10_rate_constant_per_s": {"rev-vdW-DF2": [6.0, 7.2, 8.1], "r²SCAN+rVV10": [6.3, 7.5, 8.3], "optB88-vdW": [5.8, 7.0, 7.9], "RPBE": [6.8, 7.9, 8.6], "range": [1.0, 0.9, 0.7], "range_without_RPBE": [0.5, 0.5, 0.4]}}, "backward": {"rev-vdW-DF2_zero_point_change_to_the_top_eV": -0.01, "rev-vdW-DF2_prefactor_over_the_top_at_300_°C_per_s": "4.9e+12", "log10_rate_constant_per_s": {"rev-vdW-DF2": [3.9, 5.5, 6.5], "r²SCAN+rVV10": [4.6, 6.1, 7.1], "optB88-vdW": [3.7, 5.3, 6.4], "RPBE": [4.2, 5.7, 6.7], "range": [0.9, 0.8, 0.7], "range_without_RPBE": [0.9, 0.8, 0.7]}}}, "in_rev-vdW-DF2": {"apart": {"MoO2Br2*": "Mo to 6 Mo; Br to 3 Mo; Br to 1 Mo; O to 2 Mo (×2)", "Al*": "Al to 6 Mo", "AlBr*": "Al to 6 Mo; Br to 2 Mo", "MoO2Br*": "Mo to 6 Mo; Br to 1 Mo; O to 3 Mo; O to 2 Mo"}, "along_the_path": {"before": {"eV_against_the_top_on_the_structures_mesh": -0.52, "parting_Mo1–Br3_Å": 2.62, "forming_Br3–Al6_Å": 3.07, "bonded": "Mo to 4 Mo; Br to 3 Mo; Br to 1 Mo; O to 2 Mo (×2); Al to 6 Mo"}, "top": {"eV_against_the_top_on_the_structures_mesh": 0.0, "parting_Mo1–Br3_Å": 4.98, "forming_Br3–Al6_Å": 2.42, "bonded": "Mo to 5 Mo; Br to 3 Mo; Br to 2 Mo; O to 2 Mo (×2); Al to 6 Mo"}, "after": {"eV_against_the_top_on_the_structures_mesh": -0.04, "parting_Mo1–Br3_Å": 5.44, "forming_Br3–Al6_Å": 2.39, "bonded": "Mo to 5 Mo; Br to 3 Mo; Br to 1 Mo; O to 2 Mo (×2); Al to 6 Mo"}}, "at_the_top": {"bonds_to_the_slab_Å": {"Mo1–Mo(s)": [2.55, 2.61, 2.65, 2.83, 3.44], "Br2–Mo(s)": [2.84, 2.85, 2.92], "Br3–Mo(s)": [3.03, 3.11], "O4–Mo(s)": [1.95, 2.12], "O5–Mo(s)": [2.02, 2.09], "Al6–Mo(s)": [2.58, 2.62, 2.79, 2.88, 2.95, 3.27]}, "own_bonds_Å": {"Mo1–Br2": 2.67, "Mo1–O4": 2.17, "Mo1–O5": 2.03, "Br3–Al6": 2.42}, "bader_charge_e": -1.64, "bader_charges_e": {"Mo1": 0.82, "Br2": -0.53, "Br3": -0.69, "O4": -1.06, "O5": -1.06, "Al6": 0.88}, "work_function_eV": {"clean": 4.45, "with_it": 4.57}, "d_band_centre_of_the_bonded_atoms_when_clean_eV": -0.19, "largest_move_of_a_slab_atom_Å": 0.22, "wavenumbers_cm-1": "9i 47 49 68 95 105 120 146 160 194 213 226 269 369 377 445 473 524", "structure_Å": "Mo1 0.00 0.00 0.85; Br2 0.64 2.42 1.79; Br3 4.59 -1.51 2.06; O4 -2.04 -0.34 1.49; O5 0.15 -1.97 1.31; Al6 3.50 -3.31 0.86; Mo(s) -1.41 0.84 -1.45; Mo(s) 0.59 -1.01 -1.53; Mo(s) 1.58 1.39 -0.69; Mo(s) -3.36 0.15 0.14; Mo(s) -1.56 -1.88 0.11; Mo(s) -0.49 3.26 -0.70; Mo(s) 2.50 3.80 0.02; Mo(s) 3.59 -0.43 -0.68; Mo(s) 5.57 -2.27 -0.70; Mo(s) 0.66 -3.52 0.11; Mo(s) 4.58 -4.74 -1.40; Mo(s) 2.55 -2.86 -1.54; Mo(s) 2.50 -5.54 0.03"}}, "run_times": ["a search for a fragment's poses with the learned potential PET-MAD (71 atoms): 907 s on 16 vCPUs (Intel Xeon).", "a search for a step's saddles with the learned potential PET-MAD (72 atoms): 938 s on 16 vCPUs (Intel Xeon).", "rev-vdW-DF2 search for a saddle and its ends in our DFT code, with the learned potential PET-MAD choosing the steps, 2 runs (72 atoms): 371 to 1,602 s each on 16 vCPUs (AMD EPYC, Intel Xeon).", "rev-vdW-DF2 relaxation of a slab in our DFT code (66 atoms): 29 s on 16 vCPUs (AMD EPYC).", "rev-vdW-DF2 single point on a slab in our DFT code, with a search for lower electronic states, 3 runs (66 to 72 atoms): 16 to 949 s each on 16 vCPUs (AMD EPYC, Intel Xeon).", "r²SCAN+rVV10 single point on a slab in our DFT code, with a search for lower electronic states, 2 runs (66 to 72 atoms): 117 to 191 s each on 16 vCPUs (AMD EPYC, Intel Xeon).", "optB88-vdW single point on a slab in our DFT code, with a search for lower electronic states, 2 runs (66 to 72 atoms): 36 to 102 s each on 16 vCPUs (AMD EPYC, Intel Xeon).", "RPBE single point on a slab in our DFT code, with a search for lower electronic states, 2 runs (66 to 72 atoms): 34 to 84 s each on 16 vCPUs (AMD EPYC, Intel Xeon).", "searches for saddles and their ends with a learned potential, and not DFT (72 atoms): 26 s on one shared H100.", "rev-vdW-DF2 force constants of an adsorbate by finite differences in our DFT code (72 atoms): 545 s on 16 vCPUs (AMD EPYC)."]}